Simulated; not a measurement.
{"formula": "SrGa2S4", "space_group": "Fddd", "property": "cell", "units": {"volume": "Å³ per atom", "a": "Å", "b": "Å", "c": "Å"}, "notes": ["A calculated cell leaves out zero-point and thermal expansion, unless its method names them.", "The starting structure is a calculated one from the Materials Project, with 56 atoms in the primitive cell.", "A method without structure_from relaxed the crystal itself. Its time sums all of its runs on this crystal, with any search of magnetic orders. A method with structure_from starts from that ground state, whose runs its time leaves out, and so does one with relaxed_again_from, which then relaxes the crystal by its own method. Runs on elements and free atoms, which many crystals share, are mostly left out too. Machines differ, so like runs' times can differ severalfold. K-points are counted before symmetry."], "calculated": {"the local density approximation": [{"method": "LDA", "program": "our DFT code", "values": {"volume": 22.06, "a": 12.016, "b": 20.143, "c": 20.417}, "vCPU_hours": 0.55, "longest_run": "Our DFT code, LDA single point with band energies (56 atoms, 2×2×2 k-mesh, bands at 35 k-points): 34 s on 16 vCPUs (AMD EPYC)"}], "GGAs": [{"method": "AM05", "program": "VASP 6.6.1", "values": {"volume": 23.39, "a": 12.191, "b": 20.489, "c": 20.978}}, {"method": "BLYP", "program": "our DFT code", "values": {"volume": 25.83, "a": 12.588, "b": 21.184, "c": 21.693}, "vCPU_hours": 0.85, "longest_run": "Our DFT code, BLYP single point with band energies (56 atoms, 2×2×2 k-mesh, bands at 15 k-points): 55 s on 16 vCPUs (Intel Xeon)"}, {"method": "PBE", "program": "VASP 6.6.1", "values": {"volume": 24.32, "a": 12.356, "b": 20.765, "c": 21.235}}, {"method": "PBE", "program": "our DFT code", "values": {"volume": 24.28, "a": 12.35, "b": 20.758, "c": 21.215}, "vCPU_hours": 0.62, "longest_run": "Our DFT code, PBE single point with band energies (56 atoms, 2×2×2 k-mesh, bands at 36 k-points): 35 s on 16 vCPUs (AMD EPYC)"}, {"method": "PBEsol", "program": "our DFT code", "values": {"volume": 22.92, "a": 12.143, "b": 20.375, "c": 20.751}, "vCPU_hours": 0.59, "longest_run": "Our DFT code, PBEsol single point with band energies (56 atoms, 2×2×2 k-mesh, bands at 35 k-points): 34 s on 16 vCPUs (AMD EPYC)"}, {"method": "PBEsol", "program": "VASP 6.6.1", "values": {"volume": 22.94, "a": 12.147, "b": 20.381, "c": 20.757}}, {"method": "revPBE", "program": "our DFT code", "values": {"volume": 25.22, "a": 12.469, "b": 20.984, "c": 21.594}, "vCPU_hours": 0.69, "longest_run": "Our DFT code, revPBE single point with band energies (56 atoms, 2×2×2 k-mesh, bands at 36 k-points): 45 s on 16 vCPUs (AMD EPYC)"}, {"method": "RPBE", "program": "our DFT code", "values": {"volume": 25.56, "a": 12.514, "b": 21.066, "c": 21.716}, "vCPU_hours": 0.92, "longest_run": "Our DFT code, RPBE single point with band energies (56 atoms, 2×2×2 k-mesh, bands at 36 k-points): 1.7 min on 16 vCPUs (Intel Xeon)"}], "GGAs with dispersion forces": [{"method": "BEEF-vdW", "program": "VASP 6.6.1", "values": {"volume": 24.63, "a": 12.424, "b": 20.861, "c": 21.29}}, {"method": "optB86b-vdW", "program": "VASP 6.6.1", "values": {"volume": 23.34, "a": 12.256, "b": 20.509, "c": 20.801}}, {"method": "optB88-vdW", "program": "VASP 6.6.1", "values": {"volume": 23.73, "a": 12.328, "b": 20.629, "c": 20.897}}, {"method": "PBE+D3", "program": "our DFT code", "values": {"volume": 23.08, "a": 12.199, "b": 20.454, "c": 20.723}, "vCPU_hours": 0.52, "longest_run": "Our DFT code, PBE+D3 single point with band energies (56 atoms, 2×2×2 k-mesh, bands at 35 k-points): 34 s on 16 vCPUs (AMD EPYC)"}, {"method": "rev-vdW-DF2", "program": "VASP 6.6.1", "values": {"volume": 23.44, "a": 12.273, "b": 20.543, "c": 20.825}}, {"method": "revPBE+D3", "program": "our DFT code", "values": {"volume": 22.78, "a": 12.158, "b": 20.376, "c": 20.602}, "vCPU_hours": 0.85, "longest_run": "Our DFT code, revPBE+D3 single point with band energies (56 atoms, 2×2×2 k-mesh, bands at 22 k-points): 53 s on 16 vCPUs (AMD EPYC)"}, {"method": "rVV10", "program": "VASP 6.6.1", "values": {"volume": 24.02, "a": 12.379, "b": 20.745, "c": 20.955}}, {"method": "vdW-DF-cx", "program": "VASP 6.6.1", "values": {"volume": 23.02, "a": 12.196, "b": 20.412, "c": 20.716}}, {"method": "vdW-DF2", "program": "VASP 6.6.1", "values": {"volume": 25.61, "a": 12.641, "b": 21.178, "c": 21.427}}, {"method": "vdW-DF3-opt2", "program": "VASP 6.6.1", "values": {"volume": 23.24, "a": 12.245, "b": 20.486, "c": 20.752}}], "meta-GGAs": [{"method": "LAK", "program": "VASP 6.6.1", "values": {"volume": 24.34, "a": 12.375, "b": 20.821, "c": 21.163}}, {"method": "MS2", "program": "VASP 6.6.1", "values": {"volume": 23.58, "a": 12.253, "b": 20.536, "c": 20.995}}, {"method": "revTPSS", "program": "VASP 6.6.1", "values": {"volume": 23.62, "a": 12.25, "b": 20.536, "c": 21.036}}, {"method": "r²SCAN", "program": "our DFT code", "values": {"volume": 23.71, "a": 12.257, "b": 20.592, "c": 21.041}, "vCPU_hours": 0.97, "longest_run": "Our DFT code, r²SCAN single point with band energies (56 atoms, 2×2×2 k-mesh, bands at 21 k-points): 64 s on 16 vCPUs (Intel Xeon)"}, {"method": "r²SCAN", "program": "VASP 6.6.1", "values": {"volume": 23.71, "a": 12.261, "b": 20.604, "c": 21.026}}, {"method": "r²SCAN+D3", "program": "our DFT code", "values": {"volume": 23.2, "a": 12.198, "b": 20.478, "c": 20.806}, "vCPU_hours": 0.88, "longest_run": "Our DFT code, r²SCAN+D3 single point with band energies (56 atoms, 2×2×2 k-mesh, bands at 35 k-points): 45 s on 16 vCPUs (AMD EPYC)"}, {"method": "r²SCAN+D4", "program": "our DFT code", "values": {"volume": 23.29, "a": 12.208, "b": 20.505, "c": 20.845}, "vCPU_hours": 0.82, "longest_run": "Our DFT code, r²SCAN+D4 single point with band energies (56 atoms, 2×2×2 k-mesh, bands at 35 k-points): 60 s on 16 vCPUs (Intel Xeon)"}, {"method": "r²SCAN+rVV10", "program": "our DFT code", "values": {"volume": 23.24, "a": 12.203, "b": 20.492, "c": 20.821}, "vCPU_hours": 1.0, "longest_run": "Our DFT code, r²SCAN+rVV10 single point with band energies (56 atoms, 2×2×2 k-mesh, bands at 21 k-points): 55 s on 16 vCPUs (AMD EPYC)"}, {"method": "r²SCAN-L", "program": "VASP 6.6.1", "values": {"volume": 23.63, "a": 12.272, "b": 20.57, "c": 20.969}}, {"method": "SCAN", "program": "VASP 6.6.1", "values": {"volume": 23.42, "a": 12.232, "b": 20.524, "c": 20.9}}], "hybrid functionals": [{"method": "B3LYP", "program": "our DFT code", "values": {"volume": 25.04, "a": 12.451, "b": 20.969, "c": 21.485}, "vCPU_hours": 3.0, "longest_run": "Our DFT code, B3LYP relaxation (56 atoms, 4 k-points, 5 steps): 2.2 min on 32 vCPUs (AMD EPYC)"}, {"method": "HSE06", "program": "our DFT code", "values": {"volume": 23.87, "a": 12.261, "b": 20.629, "c": 21.141}, "vCPU_hours": 2.4, "longest_run": "Our DFT code, r²SCAN single point with band energies (56 atoms, 2×2×2 k-mesh, bands at 15 k-points): 92 s on 16 vCPUs (Intel Xeon)"}, {"method": "HSE06", "program": "VASP 6.6.1", "values": {"volume": 23.84, "a": 12.263, "b": 20.624, "c": 21.113}}, {"method": "HSE06+D3", "program": "our DFT code", "values": {"volume": 22.5, "a": 12.101, "b": 20.28, "c": 20.533}, "vCPU_hours": 2.3, "longest_run": "Our DFT code, HSE06 single point with band energies (56 atoms, 4 k-points, bands at 3 k-points): 94 s on 32 vCPUs (Intel Xeon)"}, {"method": "HSEsol", "program": "our DFT code", "values": {"volume": 22.92, "a": 12.134, "b": 20.369, "c": 20.769}, "vCPU_hours": 16, "longest_run": "Our DFT code, HSEsol relaxation (56 atoms, 4 k-points, 5 steps): 23 min on 32 vCPUs (AMD EPYC)"}, {"method": "PBE0", "program": "our DFT code", "values": {"volume": 23.79, "a": 12.252, "b": 20.603, "c": 21.109}, "vCPU_hours": 2.6, "longest_run": "Our DFT code, PBE0 relaxation (56 atoms, 4 k-points, 4 steps): 1.9 min on 32 vCPUs (Intel Xeon)"}, {"method": "r²SCAN0", "program": "our DFT code", "values": {"volume": 23.52, "a": 12.208, "b": 20.548, "c": 21.004}, "vCPU_hours": 3.0, "longest_run": "Our DFT code, r²SCAN0 relaxation (56 atoms, 4 k-points, 4 steps): 1.7 min on 32 vCPUs (Intel Xeon)"}, {"method": "r²SCANh", "program": "our DFT code", "values": {"volume": 23.63, "a": 12.237, "b": 20.578, "c": 21.022}, "vCPU_hours": 2.3, "longest_run": "Our DFT code, r²SCANh relaxation (56 atoms, 4 k-points, 4 steps): 90 s on 32 vCPUs (Intel Xeon)"}]}, "without_a_value": [{"methods": ["r²SCAN in ABINIT"], "why": "It gave no result. Our own script stopped ABINIT's run of band energies, because its log had been silent for 30 minutes. But ABINIT logs only the first k-point of such a run, so it was probably still working. That is listed as an error, though the stop was ours."}, {"methods": ["OFR2 in VASP"], "why": "It gave no result. The electrons did not reach self-consistency."}]}